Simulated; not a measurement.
{"formula": "TlAg3TiTe4", "space_group": "P-43m", "property": "refractive index and optical absorption", "method": {"name": "r²SCAN with spin–orbit coupling, by independent particles, with the shift that would give HSE06's gap without the coupling, and without excitons, local fields or phonons", "program": "dft", "known_error": "In our tests it missed 15 measured gaps of compounds of Tl, Pb or Bi by 0.4 eV on average, mostly too low, and eight refractive indices were 4% too high."}, "notes": ["Each transition is smeared by 0.1 eV, which limits how well an onset is placed.", "The remaining notes are on the crystal's structure and ground state.", "r²SCAN+rVV10 puts Cu's and Ag's filled d levels too high, so such a compound's gap is typically 0.6 to 1.1 eV too narrow, and can close.", "With spin–orbit coupling a gap in r²SCAN+rVV10 is usually too narrow, so it needn't be nearer the real one than the gap without."], "caution": "Some of these results are doubtful; see the notes after them.", "structure": {"cell": {"a": 6.672}, "sites": [["Tl", "1a", 0, 0, 0], ["Ag", "3c", 0, 0.5, 0.5], ["Ti", "1b", 0.5, 0.5, 0.5], ["Te", "4e", 0.2726, 0.2726, 0.2726]], "relaxed_in": "r²SCAN+rVV10", "starting_structure": "a calculated one from the Open Quantum Materials Database"}, "values": {"refractive_index_at_long_wavelengths": 2.85, "electronic_permittivity": 8.11, "refractive_index_at_589_nm": 3.63, "abbe_number": null, "onset_of_direct_absorption_at_1_per_μm_eV": 2.08, "onset_above_band_gap_eV": 0.38, "onset_of_direct_absorption_at_10_per_μm_eV": 2.32, "direct_absorption_at_589_nm_per_μm": 1.4, "efficiency_of_an_ideal_solar_cell_0.5_μm_thick_by_direct_absorption_percent": 16.1}, "ground_state": {"method": "r²SCAN+rVV10", "program": "dft", "energy_above_hull_meV_per_atom": 85, "magnetic_order": "none"}, "notes_on_the_results": {"notes": ["Every transition is moved up by 0.55 eV, which without the coupling would make the least direct gap 2.17 eV, as in HSE06. The coupling narrows r²SCAN's least direct gap by 0.09 eV, to 1.52 eV, which the shift makes 2.07 eV. It narrows r²SCAN's band gap by 0.18 eV, and the same change turns the 1.88 eV in HSE06 into 1.70 eV.", "The absorption at 589 nm is rough: near that height above the edge, a sum on this k-mesh without the coupling is up to 50% off the converged absorption. The absorption that is given below without the coupling is the converged one.", "Up to 9 eV, the mean ε₂, smoothed by 0.1 eV, has peaks of 11 at 2.8 eV, 8.3 at 4.6 eV and 7.6 at 6.7 eV.", "Light of 589 nm lies above the direct gap, so the index there is the real part of a complex one, which we haven't tested and which can change fast with the wavelength. The index rises by 0.6892 from 656 to 486 nm, for an Abbe number of 3.8, which doesn't count, since the crystal absorbs at or near those wavelengths.", "Sunlight (AM1.5G) offers 22.6 mA/cm² above the band gap of 1.70 eV, of which a film 500 nm thick on a mirror, with no reflection at its front, absorbs 12.6 by direct transitions. With only the radiative loss of a perfect absorber with that gap, a film's efficiency would be 16.1%. With so indirect a gap a real film also absorbs with a phonon's help, as silicon does, and could be far more efficient.", "Without the coupling, by the same functional and shift, absorption would reach 1 per μm at 2.19 eV, which is 0.31 eV above its band gap of 1.88 eV; the index at 589 nm would be 3.48; a film's efficiency would be 15.5%.", "HSE06's own gap with the coupling is 1.57 eV, where this spectrum takes 1.70."]}, "run_times": {"this_property": ["r²SCAN single point, 2 runs (9 atoms): 5 s (32 k-points) and 14 s (128 k-points) on 4 vCPUs (Intel Xeon).", "r²SCAN single point with band energies, 2 runs (9 atoms, 32 k-points): 7 s (bands at 19 k-points) and 16 s (bands at 10 k-points) on 4 vCPUs.", "HSE06 single point with band energies, 2 runs (9 atoms, 54 k-points, bands at 2 k-points): 21 to 46 s each on 16 vCPUs.", "r²SCAN+SOC single point with band energies (9 atoms, 32 k-points, with a search for the band edges over many further k-points): 25 s on 16 vCPUs (Intel Xeon).", "r²SCAN+SOC single point with independent-particle optics (9 atoms, 54 k-points, 11,664-point k-mesh for the optics, 260 bands): 19 min on 16 vCPUs (Intel Xeon).", "r²SCAN single point with independent-particle optics (9 atoms, 54 k-points, 11,664-point k-mesh for the optics, 130 bands): 1.9 min on 16 vCPUs (AMD EPYC).", "r²SCAN single point with independent-particle optics (9 atoms, 54 k-points, 130 bands, k·p interpolation between the k-points): 44 s on 4 vCPUs (Intel Xeon).", "Together these used 6.0 vCPU-hours."]}}